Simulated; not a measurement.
{"formula": "C13H9AuCl3N", "space_group": "P-1", "property": "Mössbauer parameters", "of": {"nucleus": "197Au"}, "method": {"name": "r²SCAN+rVV10", "program": "dft", "known_error": "Those of linear gold(I) were 11 to 38% too small, and those of square-planar gold(III) up to 1.9 mm/s off, most of all where the measured one is near zero."}, "notes": ["Spin–orbit coupling is left out, which can move the gradients at and beside Au. In our tests it moved some heavy elements' by next to nothing, and Bi's in Bi₂Se₃ by over half."], "caution": "The crystal's structure or ground state is in some doubt; see the notes after the results.", "structure": {"cell": {"a": 7.557, "b": 9.228, "c": 10.576, "alpha": 68.83, "beta": 81.9, "gamma": 69.59}, "sites": [["N", "2i", 0.2161, 0.0624, 0.1819], ["H", "2i", 0.0461, 0.641, 0.8928], ["H", "2i", 0.1051, 0.6251, 0.2946], ["H", "2i", 0.14, 0.1018, 0.748], ["H", "2i", 0.1956, 0.5011, 0.1142], ["H", "2i", 0.298, 0.5346, 0.7024], ["H", "2i", 0.3587, 0.8588, 0.9047], ["H", "2i", 0.3904, 0.8823, 0.418], ["H", "2i", 0.382, 0.3931, 0.5325], ["H", "2i", 0.4347, 0.3882, 0.9332], ["Au", "2i", 0.134, 0.1768, 0.3261], ["C", "2i", 0.0041, 0.6987, 0.9699], ["C", "2i", 0.0367, 0.6912, 0.1975], ["C", "2i", 0.0873, 0.6203, 0.0943], ["C", "2i", 0.0984, 0.1584, 0.826], ["C", "2i", 0.134, 0.1445, 0.0587], ["C", "2i", 0.1858, 0.0715, 0.9542], ["C", "2i", 0.3186, 0.9155, 0.9828], ["C", "2i", 0.345, 0.9098, 0.2115], ["C", "2i", 0.3988, 0.8315, 0.1102], ["C", "2i", 0.3956, 0.4103, 0.7295], ["C", "2i", 0.4276, 0.825, 0.3406], ["C", "2i", 0.4458, 0.3305, 0.6316], ["C", "2i", 0.4708, 0.3303, 0.8559], ["Cl", "2i", 0.0343, 0.3195, 0.4737], ["Cl", "2i", 0.1506, 0.8688, 0.65], ["Cl", "2i", 0.417, 0.2271, 0.2972]], "relaxed_in": "r²SCAN+rVV10", "starting_structure": "a measured one from the Crystallography Open Database"}, "values": {"sites": {"Au": {"isomer_shift_mm_per_s": null, "quadrupole_splitting_mm_per_s": 1.38, "Vzz_1e21_V_per_m2": 12.3, "asymmetry": 0.6, "Vzz_axis": "at 88° to its shortest bond (to N)"}}}, "ground_state": {"method": "r²SCAN+rVV10", "program": "dft", "energy_above_hull_meV_per_atom": 206, "magnetic_order": "none"}, "notes_on_the_results": {"notes": ["The parameters are for atoms at rest. Velocities are for the γ ray of 77.3 keV. The splitting has the sign of eQVzz, for the ground level's tabulated quadrupole moment Q of +547 mb (Stone, IAEA, INDC(NDS)-0833, 2021).", "At Au the isomer shift comes out as +1.22 mm/s.", "By Löwdin's projections in the DFT code, Au's d orbitals hold 9.20 electrons, and dxy + dx²−y² − (dxz + dyz)/2 − dz² is −0.60, with z along the axis of Vzz. These counts move charge from anions to cations, so they compare only between sites with like neighbours, and to about 0.03 electron. A positive imbalance makes Vzz more positive, but uneven p orbitals, which aren't counted, often outweigh it.", "The isomer shift is against a source in Pt, from the density at the nucleus by a straight line that is fitted to the measured shifts of 12 sites. It misses those by nearly a fifth of their range, so the shift isn't given as a value.", "The remaining notes are on the crystal's structure and ground state.", "Its volume ends 6% smaller than in the measured structure from which it began. The calculation leaves out thermal and zero-point expansion.", "In our tests on crystals of molecules, so narrow a gap in r²SCAN+rVV10 was typically 25 to 40% narrower than HSE06's."]}, "run_times": {"this_property": ["r²SCAN+rVV10 single point with electric field gradients (54 atoms, 60 k-points): 2.1 min on 4 vCPUs (Intel Xeon).", "r²SCAN+rVV10 single point (54 atoms, 60 k-points): 35 s on 16 vCPUs (AMD EPYC).", "Together these used 18 vCPU-minutes."]}}